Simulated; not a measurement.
{"formula": "Ag2AlSbS4", "space_group": "P1", "property": "electronic permittivity and Born charges", "method": {"name": "HSE06 perturbation theory, with the ions held, on the structure from r²SCAN", "program": "dft", "known_error": "In our tests of HSE06 on 19 crystals without moments, the electronic permittivity was typically 2% from the measured one, and at worst 35% too low."}, "notes": ["The indices and the reflectance, at normal incidence, hold well below the gap and above the vibrations, and the polarisability is by Clausius and Mossotti's relation. A single permittivity is a mean over directions, and the single index and the reflectance follow from the mean electronic permittivity. The principal indices are listed lowest first, and the birefringence is their spread.", "Tensors have x along a and y in the plane of a and b, and a Born tensor is that of the atom at its site's listed position, with a row for each direction of the field. An element's sites are numbered in the structure's order.", "The structure's stability wasn't tested in HSE06.", "The values leave out spin–orbit coupling.", "The remaining notes are on the crystal's structure and ground state.", "r²SCAN puts Cu's and Ag's filled d levels too high, so such a compound's gap is typically 0.6 to 1.1 eV too narrow, and can close."], "caution": "Some of these results are doubtful; see the notes after them.", "values": {"electronic_permittivity": 6.86, "refractive_index": 2.62, "principal_refractive_indices": [2.484, 2.508, 2.852], "birefringence": 0.368, "reflectance_below_the_gap": 0.2, "electronic_polarisability_Å3_per_formula_unit": 28.9, "electronic_permittivity_tensor": [[6.24, -0.17, -0.09], [-0.17, 7.16, 0.94], [-0.09, 0.94, 7.2]], "born_charges_e": [{"site": "Ag1", "mean": 1.11, "tensor": [[1.11, -0.16, -0.04], [-0.07, 1.23, -0.03], [-0.06, 0.09, 1.0]]}, {"site": "Ag2", "mean": 1.04, "tensor": [[0.9, -0.02, -0.29], [0.05, 1.28, 0.04], [-0.11, 0.05, 0.93]]}, {"site": "Al", "mean": 2.84, "tensor": [[2.44, 0.53, -0.05], [-0.87, 2.57, 0.29], [-0.36, 0.14, 3.52]]}, {"site": "Sb", "mean": 3.83, "tensor": [[2.92, -0.25, -0.13], [-0.02, 4.25, 1.58], [0.02, 1.55, 4.33]]}, {"site": "S1", "mean": -2.09, "tensor": [[-2.34, -0.18, -0.73], [0.02, -1.65, -0.12], [-0.99, -0.26, -2.28]]}, {"site": "S2", "mean": -1.88, "tensor": [[-1.72, -0.27, 0.13], [-0.04, -1.77, 0.89], [0.31, 0.78, -2.15]]}, {"site": "S3", "mean": -2.32, "tensor": [[-1.71, 0.1, 0.74], [0.51, -2.64, -1.06], [0.79, -0.88, -2.63]]}, {"site": "S4", "mean": -2.53, "tensor": [[-1.6, 0.25, 0.38], [0.43, -3.27, -1.59], [0.39, -1.46, -2.73]]}]}, "structure": {"cell": {"a": 5.236, "b": 6.054, "c": 6.689, "alpha": 107.03, "beta": 114.08, "gamma": 91.05}, "sites": [["Ag", "1a", 0, 0, 0], ["Ag", "1a", 0.1955, 0.7366, 0.4715], ["Al", "1a", 0.7228, 0.2646, 0.52], ["Sb", "1a", 0.5446, 0.5144, 1.0092], ["S", "1a", 0.0645, 0.5931, 0.7588], ["S", "1a", 0.3604, 0.3904, 0.2597], ["S", "1a", 0.5554, 1.1181, 0.7234], ["S", "1a", 0.8178, 0.9659, 0.2942]], "relaxed_in": "r²SCAN", "starting_structure": "a calculated one from the Alexandria database"}, "ground_state": {"method": "r²SCAN", "program": "dft", "energy_above_hull_meV_per_atom": 92, "magnetic_order": "none"}, "notes_on_the_results": {"notes": ["Where the gap without exact exchange is narrow or closed, as it is here, HSE06's electronic permittivity can be far off.", "The remaining notes are on the crystal's structure and ground state.", "The crystal's relaxation moved far from the starting structure."]}, "run_times": {"this_property": ["HSE06 single point (8 atoms, 36 k-points): 26 s on 16 vCPUs (Intel Xeon).", "HSE06 DFPT permittivity and Born charges with their ground state (8 atoms, 36 k-points, further k-points of its own for the field's response): 4.8 min on 16 vCPUs (Intel Xeon).", "Together these used 83 vCPU-minutes."]}}